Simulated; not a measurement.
{"formula": "Sr2CoSi2O7", "space_group": "P-42_1m", "property": "band gap and magnetic moments under pressure", "method": {"name": "r²SCAN+U (U = 2.3 eV on Co), from cells of slightly less and more volume with the shape and atoms relaxed, at 0 K", "program": "dft", "known_error": "In our tests of r²SCAN on nine mostly stiff crystals without moments, the gap's dE/d ln V was on average 1.0 eV from the measured one and its dE/dP 7 meV per GPa, though a soft crystal's error per GPa can be many times that, and those tests say nothing of a magnet's slopes."}, "notes": ["The remaining notes are on the crystal's structure and ground state.", "In our tests on oxides, the gap in r²SCAN with a U missed measured ones by 0.5 eV on average, and was about as often too wide as too narrow.", "r²SCAN+U can choose the wrong magnetic order, or give one to a crystal that really has none."], "caution": "Some of these results are doubtful; see the notes after them.", "structure": {"cell": {"a": 8.036, "c": 5.165}, "sites": [["Sr", "4e", 0.1658, 0.6658, 0.4934], ["Co", "2a", 0, 0, 0], ["Si", "4e", 0.3618, 0.8618, 0.0548], ["O", "2c", 0, 0.5, 0.8381], ["O", "4e", 0.3602, 0.8602, 0.7449], ["O", "8f", 0.0795, 0.1917, 0.7991]], "relaxed_in": "r²SCAN+U (U = 2.3 eV on Co)", "starting_structure": "a calculated one from the Materials Project"}, "values": {"gap_slope_with_pressure_meV_per_GPa": 9.8, "gap_slope_with_log_volume_eV": -0.94, "least_direct_gap_slope_with_log_volume_eV": -0.83, "log_moment_slope_with_log_volume": 0.02, "hydrostatic_bulk_modulus_GPa": 96.1}, "ground_state": {"method": "r²SCAN+U", "program": "dft", "energy_above_hull_meV_per_atom": 0, "band_gap_eV": 3.68, "magnetic_order": "antiferromagnetic"}, "notes_on_the_results": {"notes": ["With 2% less and more volume (steps of 0.02 in ln V), and the shape and atoms relaxed, in the same magnetic order, the pressure changes by +2.00 and −1.84 GPa, which is a bulk modulus of 96.1 GPa. Each 1% of volume changes a by 0.30% and c by 0.39%.", "The r²SCAN+U gap changes by +17 meV when squeezed and by −21 meV when stretched, so dE/d ln V is −0.94 eV and dE/dP is 9.8 meV per GPa.", "The least direct gap changes by +15 meV when squeezed and by −18 meV when stretched, so its dE/d ln V is −0.83 eV and its dE/dP is 8.6 meV per GPa.", "The integral of the spin density's size, which is 0.25 μB per atom, changes by −0.04% when squeezed and by +0.04% when stretched, so d ln m/d ln V is 0.02.", "A slope of under 1 eV in the volume is within the method's error, so even its sign is unsure."]}, "run_times": {"this_property": ["r²SCAN+U relaxation in a fixed cell, 5 runs (24 atoms, 175 k-points, spin-polarised): from 30 s (1 step) to 1.9 min (5 steps) on 16 vCPUs (AMD EPYC), summing to 6.0 min.", "r²SCAN+U single point with band energies, 3 runs (24 atoms, 175 k-points, bands at 35 k-points, spin-polarised): 33 to 43 s each on 16 vCPUs (AMD EPYC), summing to 2.0 min.", "Together these used 2.1 vCPU-hours."]}}